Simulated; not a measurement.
{"formula": "Ga4TiO8", "space_group": "C2/m", "property": "band gap", "method": {"name": "HSE06, without phonons or spin–orbit coupling, but for the values that name the coupling", "program": "dft", "known_error": "In our tests on 35 oxides of early transition metals to which it gave over 4 eV, HSE06's gap was always wider than the measured one, mostly an edge of absorption, by 1.0 eV on average."}, "notes": ["HSE06's band edges were sought on its k-mesh, at points where the ground state's bands lie at or near their edges, and where its own levels pointed to a narrower gap. So a place that symmetry doesn't fix is usually taken from those bands, and is only rough.", "Coordinates of k are in the reciprocal axes of the conventional cell."], "structure": {"cell": {"a": 12.234, "b": 3.023, "c": 9.494, "beta": 124.29}, "sites": [["Ga", "4i", 0.2402, 0, 0.6362], ["Ga", "4i", 0.4643, 0, 0.2877], ["Ti", "2a", 0, 0, 0], ["O", "4i", 0.1075, 0, 0.689], ["O", "4i", 0.1657, 0, 0.2201], ["O", "4i", 0.3546, 0, 0.5406], ["O", "4i", 0.4428, 0, 0.0794]], "relaxed_in": "r²SCAN", "starting_structure": "a calculated one from the Materials Project"}, "values": {"band_gap_eV": 4.26, "gap_type": "indirect, but nearly direct", "valence_top_at": "near k = (0.31, 0, −0.11)", "conduction_bottom_at": "Γ", "least_direct_gap_eV": 4.28, "least_direct_gap_at": "Γ", "band_gap_with_spin_orbit_eV": 4.26}, "ground_state": {"method": "r²SCAN", "program": "dft", "energy_above_hull_meV_per_atom": 5, "band_gap_eV": 2.99, "magnetic_order": "none"}, "notes_on_the_results": {"notes": ["At their nearest, the two edges' k-points lie 0.16 Å⁻¹ apart.", "Spin–orbit coupling doesn't change the gap in r²SCAN on this structure, and so is taken not to change HSE06's."]}, "run_times": {"this_property": ["HSE06 single point with band energies (13 atoms, 81 k-points, bands at 1 k-point): 35 s on 16 vCPUs (AMD EPYC).", "r²SCAN+SOC single point with band energies (13 atoms, 81 k-points, with a search for the band edges): 1.8 min on 16 vCPUs (AMD EPYC).", "Together these used 38 vCPU-minutes.", "Of these, the runs added for a study of the band edges with spin–orbit coupling used 28 vCPU-minutes."]}}